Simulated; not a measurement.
{"formula": "CrPd4Pt3", "space_group": "Immm", "property": "relaxed structure and formation energy", "method": {"name": "r²SCAN", "program": "dft", "known_error": "On magnetic metals in our tests, it missed measured formation enthalpies by 0.08 eV per atom and volumes by 2% on average. Its competing phases and elements may have used any of our builds. Put on one zero, their energies agreed within 0.13 meV per atom in nine of ten, but about one magnetic run in fifty ended in another state."}, "notes": ["A learned potential took the relaxation's first steps, and DFT finished it. No distortion of lower symmetry was looked for, except any that an order of spins or orbitals brings, so the crystal may be unstable against one.", "The values with spin–orbit coupling rest on a further run, with no atom moved and the spins started along c. All the others leave it out.", "The hull is built from a list of measured and predicted phases of these elements, in the same method. Most of those were relaxed by a learned potential and then loosely by DFT, which in a few left the potential's cell as it was.", "In our tests the cohesive energies of 22 transition metals missed by 0.4 eV per atom on average, and a compound carries its elements' errors in proportion.", "The states at the Fermi level are averaged over about 0.1 eV.", "A label such as Pd1 counts that element's sites, in the structure's order.", "The formation energy is relative to antiferromagnetic bcc Cr, fcc Pd (ferromagnetic in r²SCAN, unlike the real metal; the moments lower that metal by about 10 meV per Pd atom) and fcc Pt.", "Our list of phases has no other structure of this formula, so none was compared.", "r²SCAN puts the magnetic metals Cr, Fe and Co too low in energy beside many of their compounds, so one that has been made can seem unstable, most of all where that element is among its competing phases. In our tests, the formation energies of CoSb, Co₂P, Zr₂Co, HfCo₂, FeGe, FeSi and Cr₃Si lay about 0.1 to 0.2 eV per atom above measured ones, but those of Pt's alloys with Cr or Fe (CrPt₃, FePt, FePt₃ and Fe₃Pt) lay about as far below.", "r²SCAN can give a metal moments that are too large, or that the real one lacks, and can choose the wrong order."], "values": {"formation_energy_eV_per_atom": -0.171, "energy_above_hull_meV_per_atom": 0, "cohesive_energy_eV_per_atom": 4.79, "band_gap_eV": 0.0, "states_at_fermi_level_per_eV_per_atom": 1.41, "unenhanced_sommerfeld_coefficient_mJ_per_K2_per_mol_of_atoms": 3.31, "density_g_per_cm3": 14.83, "volume_Å3_per_atom": 14.87, "magnetic_order": "antiferromagnetic", "kind_of_order_is_decided_in_this_method": true, "net_moment_μB_per_formula_unit": 0.0, "formation_energy_with_spin_orbit_eV_per_atom": -0.168, "band_gap_with_spin_orbit_eV": 0.0, "states_at_fermi_level_with_spin_orbit_per_eV_per_atom": 1.3, "dimensions_of_bonding": 3, "is_polar": false, "nearest_neighbours_Å": {"Pt–Pt": 2.71, "Cr–Pt": 2.72, "Cr–Pd": 2.74, "Pd–Pd": 2.76}, "neighbours": {"Cr": "8 Pt (4 at 2.72 and 4 at 2.76 Å) and 4 Pd at 2.74 Å [cuboctahedron]", "Pd1": "8 Pd (4 at 2.76, 2 at 2.77 and 2 at 2.80 Å) and 4 Pt (2 at 2.79 and 2 at 2.84 Å) [cuboctahedron]", "Pd2": "2 Cr at 2.74 Å, 6 Pt (2 at 2.75 and 4 at 2.76 Å) and 4 Pd (2 at 2.77 and 2 at 2.80 Å) [cuboctahedron]", "Pt1": "4 Pt at 2.71 Å, 4 Pd at 2.75 Å and 4 Cr at 2.76 Å [cuboctahedron]", "Pt2": "2 Pt at 2.71 Å, 2 Cr at 2.72 Å and 8 Pd (4 at 2.76, 2 at 2.79 and 2 at 2.84 Å) [cuboctahedron]"}, "shortest_distances_of_other_pairs_Å": {"Cr–Cr": 3.88}, "lowest_mixture_of_other_formulas": [{"formula": "Pd", "share_of_atoms": 0.417}, {"formula": "CrPd2Pt5", "space_group": "I4/mmm", "share_of_atoms": 0.333, "formation_energy_eV_per_atom": -0.201, "structure_is_by_analogy": true}, {"formula": "CrPt2", "space_group": "I4/mmm", "share_of_atoms": 0.25, "formation_energy_eV_per_atom": -0.413, "structure_is_from": "our own calculations"}], "energy_above_that_mixture_meV_per_atom": -1}, "structure": {"cell": {"a": 3.882, "b": 3.912, "c": 15.674}, "sites": [["Cr", "2a", 0, 0, 0], ["Pd", "4i", 0, 0, 0.2518], ["Pd", "4j", 0.5, 0, 0.1235], ["Pt", "2c", 0.5, 0.5, 0], ["Pt", "4j", 0.5, 0, 0.3794]], "relaxed_in": "r²SCAN", "before_relaxation": {"source": "a guess, made by putting other elements into another crystal's structure, and relaxing or resizing it with learned potentials", "space_group": "Immm", "cell": {"a": 3.912, "b": 3.923, "c": 15.541}, "sites": [["Cr", "2a", 0, 0, 0], ["Pd", "4i", 0, 0, 0.2518], ["Pd", "4j", 0.5, 0, 0.1236], ["Pt", "2c", 0.5, 0.5, 0], ["Pt", "4j", 0.5, 0, 0.379]]}}, "notes_on_the_results": {"notes": ["The relaxed crystal is itself among the listed phases, one built by analogy with a form of VPd₄Pt₃."]}, "run_times": {"relaxation_and_ground_state": ["The learned potential PET-OMat, first guess at the structure, which DFT may not use (8 atoms): 8 s on 4 vCPUs (AMD EPYC).", "r²SCAN single point, 5 runs (8 atoms, spin-polarised): from 13 s (64 k-points) to 27 s (480 k-points, light settings) on 4 vCPUs (AMD EPYC), summing to 1.9 min.", "r²SCAN single point, 7 runs (spin-polarised): from 14 s (16 atoms, 196 k-points, light settings) to 49 s (16 atoms, 400 k-points) on 16 vCPUs (AMD EPYC), summing to 2.6 min.", "r²SCAN relaxation, 3 runs (spin-polarised): from 14 s (8 atoms, 320 k-points, 5 steps) to 65 s (16 atoms, 400 k-points, 4 steps) on 16 vCPUs (AMD EPYC), summing to 1.9 min.", "r²SCAN single point with band energies (16 atoms, 400 k-points, bands at 272 k-points, spin-polarised): 89 s on 16 vCPUs (AMD EPYC).", "r²SCAN single point with density of states (16 atoms, 72 k-points, 576-point k-mesh for the density of states, spin-polarised): 40 s on 16 vCPUs (AMD EPYC).", "r²SCAN+SOC single point with density of states (16 atoms, 72 k-points, 576-point k-mesh for the density of states): 1.9 min on 16 vCPUs (AMD EPYC).", "Together these used 2.4 vCPU-hours."]}}